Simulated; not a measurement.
{"formula": "Sr2La4Sn3O2", "space_group": "I4/mmm", "property": "plasma frequency and Fermi velocity", "method": {"name": "r²SCAN", "program": "The DFT code and BoltzTraP2 26.3.1", "known_error": "In our tests on 28 metals, its plasma frequencies missed the measured ones by 13% in the median and were mostly too high, most of all in the magnets Fe and FeSn, at 1.7 and 2.6 times the measured."}, "notes": ["BoltzTraP2 interpolated the bands from 1183 irreducible k-points. The sums over the Fermi surface are at 300 K, without spin–orbit coupling. The plasma frequency is Drude's, unscreened. All electrons are taken to have one mean free path λ, which isn't calculated. Correlations that make electrons heavier are left out."], "caution": "Some of these results are doubtful; see the notes after them.", "values": {"plasma_frequency_eV": 1.31, "rms_fermi_velocity_1e5_m_per_s": 3.12, "resistivity_times_mean_free_path_1e-16_ohm_m2": 107, "lowest_plasma_frequency_eV": 0.75, "highest_plasma_frequency_eV": 1.52, "resistivity_times_mean_free_path_along_best_axis_1e-16_ohm_m2": 81.3, "resistivity_times_mean_free_path_along_worst_axis_1e-16_ohm_m2": 297}, "structure": {"cell": {"a": 5.01, "c": 26.35}, "sites": [["Sr", "4e", 0, 0, 0.3013], ["La", "8g", 0, 0.5, 0.0858], ["Sn", "2a", 0, 0, 0], ["Sn", "4e", 0, 0, 0.1707], ["O", "4e", 0, 0, 0.4021]], "relaxed_in": "r²SCAN", "starting_structure": "a calculated one from the Alexandria database"}, "ground_state": {"method": "r²SCAN", "program": "dft", "energy_above_hull_meV_per_atom": 44, "magnetic_order": "none"}, "notes_on_the_results": {"notes": ["The plasma frequency is 1.52 eV in the ab plane and 0.75 along c, with a root mean square of 1.31. On their own k-mesh, these sums have 0.20 states per eV and atom at the Fermi level.", "The resistivity times λ is 81.3 × 10⁻¹⁶ Ω m² in the ab plane and 297 along c, with a harmonic mean of 107.", "In this method it has few carriers, whose number rests on a slight overlap of the bands, so these figures are only rough."]}, "run_times": {"this_property": ["r²SCAN single point with band energies (11 atoms, 128 k-points, bands at 30 k-points): 26 s on 4 vCPUs (AMD EPYC).", "r²SCAN single point with band energies, 8 runs (11 atoms, 128 k-points): from 12 s (bands at 72 k-points) to 66 s (bands at 1,183 k-points) on 16 vCPUs (AMD EPYC), summing to 3.9 min.", "BoltzTraP2, band interpolation and Boltzmann transport, 5 runs (11 atoms, 6 bands): from 2 s (30 irreducible k-points) to 13 s (1,183 irreducible k-points) on 4 vCPUs (AMD EPYC), summing to 25 s.", "Together these used 66 vCPU-minutes."]}}